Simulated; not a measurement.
{"fragment": "Si(CH3)3(OH)", "formula": "SiC3H10O", "face": "W(110)", "about": "Part of a network of reactions for the thermal atomic layer deposition of W on itself. The slab was cut from the crystal at rev-vdW-DF2's lattice (a = 3.172 Å), and is 6.7 Å thick, with its lowest 50% of atoms held. In rev-vdW-DF2's tests of this slab with Cl, CO and an adatom, a finer k-mesh than the energies' moved an energy of adsorption by up to 0.04 eV (2.1%), a wider cell (where the site was the same) by 0.010 eV (0.5%), and more held layers by 0.02 eV (0.8%), where the percentages are of those energies' mean size.", "method": "Plane-wave PAW DFT. rev-vdW-DF2 made the structures and vibrations, from starts that learned potentials proposed, and r²SCAN+rVV10, optB88-vdW and RPBE are single points on those structures. optB88-vdW is close kin to rev-vdW-DF2, so their agreement shows little, and RPBE has no dispersion, so it binds large fragments too weakly. A star marks what is adsorbed. Each fragment is alone in its cell on a clean face, where a film that grows is crowded and rough. Energies are electronic, with no zero-point energy unless they say so. The slab is W64, with its lowest 32 atoms held, in a cell of 1.14 nm² by 25 Å, with a dipole correction. Its k-mesh is 3×3 for structures and 3×3 for energies, which are extrapolated from a Gaussian smearing of 0.2 eV. Each energy had a search for lower electronic states. rev-vdW-DF2's also tested for a magnet, and the other methods have spin only where it found one. Free molecules and solids were relaxed in rev-vdW-DF2 too, in cells and meshes of their own, and each method has one cutoff for them and the slab. Atoms count as bonded within 1.22 times the sum of their covalent radii plus 0.1 Å, and hollows of different stacking aren't told apart. Wavenumbers are with the slab held still, so by the reduced mass the stretch of a bond to one of its atoms is too low, by up to about half where that atom is much the lighter.", "search": "The learned potential PET-MAD relaxed 112 starts, which were made by bringing the free molecule down onto the face, so a form that lies behind a barrier isn't among them. It then tried 96 changes to the lowest. Another learned potential relaxed 144 more starts. DFT relaxed 5 of the proposed structures.", "known_errors": ["Against 9 binding energies of H, O and small molecules on Ru, Rh and Ir, derived from measurements, the mean absolute error was 0.33 eV (29% of the mean size) in rev-vdW-DF2, 0.49 (43%) in r²SCAN+rVV10, 0.33 (29%) in optB88-vdW and 0.29 (25%) in RPBE. In rev-vdW-DF2, all of them were too strong. RPBE's error is mostly that of NH₃ and two alkanes, which it binds too weakly or not at all. In rev-vdW-DF2, 7 differences between them of over 0.2 eV (0.61 on average) were 25% off, and 100% had the right sign. So rev-vdW-DF2 missed our pass mark (0.2 eV and 25%, with differences under 50% off and 85% right in sign). Trends between faces are barely tested. No measured case had a halogen, a precursor or a large ligand, or was on Mo or a compound.", "A random 75 early fragments were searched again, about three times as hard and from another seed. In rev-vdW-DF2 that found a state over 0.1 eV lower (3% of a mean formation energy) in 6 of them, by at most 0.8 eV. The larger ones among them had had about 50 to 65 starts on PET-MAD, where later ones have 112."], "adsorption_energy_eV": {"reaction": "Si(CH3)3(OH)(g) → Si(CH3)3(OH)*", "rev-vdW-DF2": -1.06, "r²SCAN+rVV10": -1.23, "optB88-vdW": -1.13, "RPBE": -0.18, "range": "1.05 eV, 117% of their mean size (0.17 eV without RPBE)", "signs": "agree"}, "formation_energy_eV": {"reaction": "3 CH4(g) + SiH4(g) + H2O(g) → Si(CH3)3(OH)* + 4 H2(g)", "rev-vdW-DF2": -1.22, "r²SCAN+rVV10": -1.4, "optB88-vdW": -1.34, "RPBE": 0.14, "range": "1.54 eV, 150% of their mean size (0.18 eV without RPBE)", "signs": "differ, but only by RPBE's"}, "desorption": {"about": "Whole, by detailed balance with an ideal gas, assuming that every collision sticks with no barrier, on 15 sites a nm². It may react sooner. The adsorbate's atoms vibrate harmonically on a rigid slab, with imaginary modes and those under 50 cm⁻¹ raised to that, which understates the entropy of what is loosely bound.", "°C": [200, 300, 400], "rev-vdW-DF2_zero_point_change_on_adsorbing_eV": 0.01, "free_energy_of_adsorption_at_10_Pa_eV": {"rev-vdW-DF2": [0.22, 0.47, 0.72], "r²SCAN+rVV10": [0.04, 0.3, 0.55], "optB88-vdW": [0.15, 0.4, 0.65]}, "log10_rate_constant_per_s": {"rev-vdW-DF2": [6.2, 8.0, 9.3], "r²SCAN+rVV10": [4.4, 6.5, 8.0], "optB88-vdW": [5.5, 7.4, 8.7], "range": [1.8, 1.5, 1.3]}, "unbound_at_this_structure_or_too_weakly_bound_for_a_rate_in": ["RPBE"]}, "in_rev-vdW-DF2": {"bonded": "O to 1 W", "bonds_to_the_slab_Å": {"O14–W(s)": [2.21]}, "own_bonds_Å": {"C1–Si5": 1.86, "Si5–C6": 1.87, "Si5–C10": 1.86, "Si5–O14": 1.73}, "bader_charge_e": -0.03, "bader_charges_e": {"C1": -0.76, "Si5": 2.89, "C6": -0.73, "C10": -0.76, "O14": -1.4}, "work_function_eV": {"clean": 5.02, "with_it": 3.98}, "d_band_centre_of_the_bonded_atoms_when_clean_eV": 0.0, "largest_move_of_a_slab_atom_Å": 0.11, "wavenumbers_cm-1": "5 38 47 85 101 130 139 155 163 182 203 219 243 262 346 600 665 678 681 694 739 745 831 834 845 976 1243 1244 1253 1387 1395 1398 1400 1413 1418 2917 2920 2940 2986 2989 3009 3009 3014 3015 3478", "structure_Å": "C1 0.00 0.00 3.83; H2 -0.26 -0.49 4.78; H3 -0.42 -0.61 3.01; H4 1.10 -0.02 3.73; Si5 -0.66 1.74 3.79; C6 0.11 2.82 5.10; H7 -0.17 2.46 6.11; H8 -0.24 3.86 5.02; H9 1.20 2.82 5.04; C10 -2.52 1.81 3.80; H11 -2.88 2.85 3.68; H12 -2.91 1.42 4.75; H13 -2.95 1.21 2.99; O14 -0.12 2.47 2.31; H15 0.45 3.26 2.40; W(s) -0.24 2.29 0.11"}, "run_times": ["a search for a fragment's poses with the learned potential PET-MAD (79 atoms): 607 s on 16 vCPUs (Intel Xeon).", "relaxations with a learned potential, and not DFT (79 atoms): 23 s on one shared H100.", "rev-vdW-DF2 relaxation of a slab, 6 runs (64 to 79 atoms): 78 to 1,268 s each on 16 vCPUs (AMD EPYC, Intel Xeon).", "rev-vdW-DF2 single point on a slab, with a search for lower electronic states, 3 runs (64 to 79 atoms): 122 to 735 s each on 16 vCPUs (AMD EPYC, Intel Xeon).", "r²SCAN+rVV10 single point on a slab, with a search for lower electronic states, 2 runs (64 to 79 atoms): 151 to 587 s each on 16 vCPUs (AMD EPYC, Intel Xeon).", "optB88-vdW single point on a slab, with a search for lower electronic states, 2 runs (64 to 79 atoms): 45 to 97 s each on 16 vCPUs (AMD EPYC).", "RPBE single point on a slab, with a search for lower electronic states, 2 runs (64 to 79 atoms): 29 to 49 s each on 16 vCPUs (AMD EPYC).", "rev-vdW-DF2 force constants of an adsorbate by finite differences in the DFT code, 3 runs (79 atoms): 2,805 to 4,598 s each on 16 vCPUs (Intel Xeon)."]}